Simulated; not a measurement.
{"formula": "C5H11N3S", "space_group": "P2_1/c", "property": "effective masses", "method": {"name": "r²SCAN+rVV10 without spin–orbit coupling or phonons, as the bare bands' conductivity masses, averaged over each edge's carriers at 300 K", "program": "The DFT code and BoltzTraP2 26.3.1"}, "notes": ["A carrier's mass is the harmonic mean over directions.", "The distance to the next band is the least at one k-point, among the states within 0.1 eV of the edge.", "The remaining notes are on the crystal's structure and ground state.", "In a crystal of molecules, the gap in r²SCAN+rVV10 was typically 35 to 45% narrower than by G₀W₀ in our tests."], "caution": "Some of these results are doubtful; see the notes after them.", "values": {"electron_mass_mₑ": 2.0, "electron_masses_by_direction_mₑ": {"at 11° from the normal to the ab plane": 1.1, "along b": 3.1, "at 11° from a": 3.6}, "electron_density_of_states_mass_mₑ": 2.5, "effective_density_of_conduction_states_at_300_K_per_cm3": 9.9e+19, "conduction_bottom_at": "Γ", "distance_to_the_next_conduction_band_eV": 0.17, "hole_mass_mₑ": 4.7, "hole_masses_by_direction_mₑ": {"at 2° from a": 1.8, "along b": 20, "at 2° from the normal to the ab plane": 37}, "hole_density_of_states_mass_mₑ": 6.4, "effective_density_of_valence_states_at_300_K_per_cm3": 4.1e+20, "valence_top_at": "Γ", "distance_to_the_next_valence_band_eV": 0.0}, "structure": {"cell": {"a": 6.9, "b": 9.598, "c": 11.274, "beta": 106.03}, "sites": [["C", "4e", 0.2276, 0.1852, 0.3341], ["C", "4e", 0.2249, 0.547, 0.3686], ["C", "4e", 0.2469, 0.0968, 0.4452], ["C", "4e", 0.2495, 0.7395, 0.5152], ["C", "4e", 0.27, 0.1655, 0.5674], ["H", "4e", 0.0965, 0.2539, 0.321], ["H", "4e", 0.1449, 0.4884, 0.4231], ["H", "4e", 0.1459, 0.1368, 0.6058], ["H", "4e", 0.1406, 0.537, 0.2716], ["H", "4e", 0.2115, 0.1212, 0.2522], ["H", "4e", 0.2349, 0.7359, 0.8353], ["H", "4e", 0.2701, 0.2214, 0.0587], ["H", "4e", 0.2799, 0.5814, 0.1157], ["H", "4e", 0.3598, 0.2525, 0.3465], ["H", "4e", 0.3763, 0.5036, 0.3824], ["H", "4e", 0.4111, 0.1348, 0.6347], ["N", "4e", 0.2318, 0.6926, 0.4017], ["N", "4e", 0.2406, 0.5359, 0.9286], ["N", "4e", 0.2564, 0.6194, 0.0291], ["S", "4e", 0.2623, 0.6371, 0.6393]], "relaxed_in": "r²SCAN+rVV10", "starting_structure": "a measured one from the Crystallography Open Database"}, "ground_state": {"method": "r²SCAN+rVV10", "program": "dft", "energy_above_hull_meV_per_atom": 174, "magnetic_order": "none"}, "notes_on_the_results": {"notes": ["The remaining notes are on the crystal's structure and ground state.", "Its volume ends 7% smaller than in the measured structure from which it began. The calculation leaves out thermal and zero-point expansion.", "Another structure of this formula, a measured one (COD 4332493) in space group P2_1/c too, made of separate C₅H₁₁N₃S molecules whose atoms are bonded differently, lies 40 meV per atom below the crystal."], "on_the_method": {"known_error": "We have no test on crystals of molecules or on bands as narrow as its holes', whose masses depend strongly on the functional, and whose real carriers often hop as small polarons."}}, "run_times": {"this_property": ["r²SCAN+rVV10 single point with band energies, 6 runs (80 atoms, 16 k-points): from 18 s (bands at 28 k-points) to 79 s (bands at 320 k-points) on 16 vCPUs, summing to 4.3 min.", "BoltzTraP2, band interpolation and Boltzmann transport (80 atoms, 11 bands, 509 irreducible k-points): 8 s on 4 vCPUs (AMD EPYC).", "Together these used 70 vCPU-minutes."]}}